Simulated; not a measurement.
{"formula": "Mn2Sb2O7", "space_group": "Fd-3m", "property": "Bader charges", "method": {"name": "r²SCAN+U (U = 1.7 eV on Mn), with Bader's analysis of the density", "program": "our DFT code", "known_error": "In our tests on over 100 crystals, our DFT code's and VASP's mean charges of an element differed by 0.01 e in the median, and by about 0.3 e at most, in perchlorates, where our DFT code's match a calculation with all the electrons."}, "notes": ["Sites are numbered by element in the order of the structure's list, and are given only where an element's atoms differ by 0.05 e or more.", "A Bader charge is not an oxidation state: in a salt it's usually smaller, and in an alloy it also counts how the atoms share the space.", "Our own script averages the atoms' charges, and gives any maximum of the density on a bond between two like atoms of a non-metal or metalloid to those atoms.", "The values leave out spin–orbit coupling.", "The remaining notes are on the crystal's structure and ground state.", "A real form can lie above another if it is made at high pressure or temperature. DFT can also misrank two forms, as r²SCAN puts rutile above anatase, and hcp Co above bcc.", "In our tests on oxides of divalent Mn or Ni, the gap in r²SCAN with a U was mostly too narrow, by up to 1.8 eV.", "r²SCAN+U can choose the wrong magnetic order, or give one to a crystal that really has none."], "caution": "The crystal's structure or ground state is in some doubt; see the notes after the results.", "values": {"mean_charges_e": {"Mn": 1.56, "Sb": 3.15, "O": -1.35}, "charges_of_unlike_sites_e": {"O1": -1.42, "O2": -1.33}, "mean_basin_volumes_Å3": {"Mn": 11.1, "Sb": 8.5, "O": 13.1}}, "structure": {"origin_choice": 2, "cell": {"a": 10.164}, "sites": [["Mn", "16c", 0, 0, 0], ["Sb", "16d", 0.5, 0.5, 0.5], ["O", "8a", 0.125, 0.125, 0.125], ["O", "48f", 0.4235, 0.125, 0.125]], "relaxed_in": "r²SCAN+U (U = 1.7 eV on Mn)", "starting_structure": "a calculated one from the Materials Project"}, "ground_state": {"method": "r²SCAN+U", "program": "our DFT code", "energy_above_hull_meV_per_atom": 33, "magnetic_order": "antiferromagnetic"}, "notes_on_the_results": {"notes": ["The remaining notes are on the crystal's structure and ground state.", "Another structure of this formula, a measured one (COD 8104321) in space group P3_121, lies 12 meV per atom below the crystal."]}, "run_times": {"this_property": ["Our DFT code, r²SCAN+U single point with Bader charges (44 atoms, 108 k-points, spin-polarised): 2.4 min on 16 vCPUs (AMD EPYC)."]}}